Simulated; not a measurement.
{"formula": "Bi4Nb2O11", "space_group": "P-1", "property": "electric field gradients and quadrupole couplings", "method": {"name": "r²SCAN", "program": "dft", "known_error": "In our tests on 74 crystals, 83 quadrupole couplings of various elements lay typically 10% from the measured ones, and within 25% four times in five, though small ones can be far off."}, "notes": ["The gradients are for atoms at rest. Vzz is the tensor's principal value of largest size. A coupling is the size of eQVzz/h, for the isotope's tabulated quadrupole moment Q (Stone, IAEA, INDC(NDS)-0833, 2021, and for Bi arXiv:2503.19488). A site's number counts its element's sites in the structure's order. The gradients are calculated with harder PAW data than usual, which can change the gradients at elements other than Bi by about a tenth.", "Spin–orbit coupling is left out, which can move the gradients at and beside Bi. In our tests it moved some heavy elements' by next to nothing, and Bi's in Bi₂Se₃ by over half."], "caution": "Some of these results are doubtful; see the notes after them.", "values": {"sites": {"Bi1": {"Vzz_1e21_V_per_m2": -68.6, "asymmetry": 0.24, "Vzz_axis": "at 25° to its shortest bond (to O)", "isotope": "209Bi", "quadrupole_coupling_size_MHz": 700, "highest_NQR_line_MHz": 116}, "Bi2": {"Vzz_1e21_V_per_m2": -64.1, "asymmetry": 0.19, "Vzz_axis": "towards a neighbouring O", "isotope": "209Bi", "quadrupole_coupling_size_MHz": 654, "highest_NQR_line_MHz": 109}, "Bi3": {"Vzz_1e21_V_per_m2": 13.7, "asymmetry": 0.82, "Vzz_axis": "at 70° to its shortest bond (to O)", "isotope": "209Bi", "quadrupole_coupling_size_MHz": 139, "highest_NQR_line_MHz": 21.9}, "Bi4": {"Vzz_1e21_V_per_m2": -13.9, "asymmetry": 0.34, "Vzz_axis": "towards a neighbouring O", "isotope": "209Bi", "quadrupole_coupling_size_MHz": 142, "highest_NQR_line_MHz": 23.4}, "Nb1": {"Vzz_1e21_V_per_m2": 1.78, "asymmetry": 0.9, "isotope": "93Nb", "quadrupole_coupling_size_MHz": 13.7, "highest_NQR_line_MHz": 2.13}, "Nb2": {"Vzz_1e21_V_per_m2": 4.58, "asymmetry": 0.12, "isotope": "93Nb", "quadrupole_coupling_size_MHz": 35.4, "highest_NQR_line_MHz": 5.89}, "O1": {"Vzz_1e21_V_per_m2": 6.03, "asymmetry": 0.6, "isotope": "17O", "quadrupole_coupling_size_MHz": 3.74, "highest_NQR_line_MHz": 1.06}, "O2": {"Vzz_1e21_V_per_m2": 5.95, "asymmetry": 0.52, "isotope": "17O", "quadrupole_coupling_size_MHz": 3.69, "highest_NQR_line_MHz": 1.06}, "O3": {"Vzz_1e21_V_per_m2": 2.46, "asymmetry": 0.31, "isotope": "17O", "quadrupole_coupling_size_MHz": 1.52, "highest_NQR_line_MHz": 0.448}, "O4": {"Vzz_1e21_V_per_m2": 2.41, "asymmetry": 0.23, "isotope": "17O", "quadrupole_coupling_size_MHz": 1.49, "highest_NQR_line_MHz": 0.444}, "O5": {"Vzz_1e21_V_per_m2": 3.36, "asymmetry": 0.23, "isotope": "17O", "quadrupole_coupling_size_MHz": 2.08, "highest_NQR_line_MHz": 0.618}, "O6": {"Vzz_1e21_V_per_m2": 3.88, "asymmetry": 0.3, "isotope": "17O", "quadrupole_coupling_size_MHz": 2.4, "highest_NQR_line_MHz": 0.709}, "O7": {"Vzz_1e21_V_per_m2": -1.14, "asymmetry": 0.66, "isotope": "17O", "quadrupole_coupling_size_MHz": 0.704, "highest_NQR_line_MHz": 0.197}, "O8": {"Vzz_1e21_V_per_m2": 2.08, "asymmetry": 0.61, "isotope": "17O", "quadrupole_coupling_size_MHz": 1.29, "highest_NQR_line_MHz": 0.363}, "O9": {"Vzz_1e21_V_per_m2": -2.1, "asymmetry": 0.96, "isotope": "17O", "quadrupole_coupling_size_MHz": 1.3, "highest_NQR_line_MHz": 0.346}, "O10": {"Vzz_1e21_V_per_m2": -1.66, "asymmetry": 0.32, "isotope": "17O", "quadrupole_coupling_size_MHz": 1.03, "highest_NQR_line_MHz": 0.302}, "O11": {"Vzz_1e21_V_per_m2": 2.31, "asymmetry": 0.25, "isotope": "17O", "quadrupole_coupling_size_MHz": 1.43, "highest_NQR_line_MHz": 0.423}}}, "structure": {"cell": {"a": 6.627, "b": 7.693, "c": 9.901, "alpha": 79.13, "beta": 89.81, "gamma": 89.76}, "sites": [["Bi", "2i", 0.075, 0.0537, 0.3165], ["Bi", "2i", 0.1247, 0.551, 0.3332], ["Bi", "2i", 0.2495, 0.8715, 0.0228], ["Bi", "2i", 0.2659, 0.3763, 0.0211], ["Nb", "2i", 0.4021, 0.1932, 0.6919], ["Nb", "2i", 0.41, 0.6935, 0.6834], ["O", "2i", 0.0415, 0.0907, 0.1041], ["O", "2i", 0.1027, 0.6125, 0.1187], ["O", "2i", 0.1314, 0.6517, 0.6703], ["O", "2i", 0.1333, 0.2612, 0.6492], ["O", "2i", 0.2819, 0.8523, 0.264], ["O", "2i", 0.2804, 0.2736, 0.2618], ["O", "2i", 0.3431, 0.945, 0.7128], ["O", "2i", 0.3902, 0.1754, 0.8935], ["O", "2i", 0.4128, 0.6353, 0.9024], ["O", "2i", 0.4876, 0.4525, 0.6854], ["O", "2i", 0.4923, 0.7819, 0.5001]], "relaxed_in": "r²SCAN", "starting_structure": "a guess, made by putting other elements into another crystal's structure, and relaxing or resizing it with learned potentials"}, "ground_state": {"method": "r²SCAN", "program": "dft", "energy_above_hull_meV_per_atom": 0, "magnetic_order": "none"}, "notes_on_the_results": {"notes": ["By Löwdin's projections, Bi1's p orbital along the axis of Vzz holds 0.70 electrons, and the two across it 0.50 each on average; Bi2's p orbital along the axis of Vzz holds 0.64 electrons, and the two across it 0.50 each on average; Bi4's p orbital along the axis of Vzz holds 0.55 electrons, and the two across it 0.51 each on average. These counts move charge from anions to cations, so they compare only between sites with like neighbours, and to about 0.03 electron. In our tests such counts followed large changes of a gradient, but not always those of about 10%.", "Where the asymmetry is near 1, Vzz's sign and axis say little.", "The remaining notes are on the crystal's structure and ground state.", "Without spin–orbit coupling, a wide gap in r²SCAN of an oxide of Bi is typically within about 10% of the measured edge of absorption."]}, "run_times": {"this_property": ["r²SCAN single point with electric field gradients (34 atoms, 90 k-points, 800 eV cutoff): 65 s on 16 vCPUs (AMD EPYC).", "r²SCAN single point (34 atoms, 90 k-points): 30 s on 16 vCPUs (AMD EPYC).", "Together these used 25 vCPU-minutes."]}}